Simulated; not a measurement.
{"formula": "Co2CuSnGe", "space_group": "Pmma", "property": "magnetic ground state among collinear orders", "method": {"name": "r²SCAN", "program": "dft", "known_error": "On metals of V to Ni other than oxides and halides in our tests, it told rightly whether a magnet has a net moment or is an antiferromagnet in 82 of 96, made strong magnets' net moments 14% too large on average, and gave moments to 13 of 22 that have no magnetic order. Its competing phases and elements may have used any of our builds. Put on one zero, their energies agreed within 0.13 meV per atom in nine of ten, but about one magnetic run in fifty ended in another state."}, "notes": ["The moments are spins alone, and a site's is that within a sphere whose radius is about 0.4 of its atom's shortest bond.", "A label such as Co1 counts that element's sites, in the structure's order.", "The values with spin–orbit coupling rest on a further run, with no atom moved and the spins started along c. All the others leave it out.", "Moments that are too large can reverse the polarisation's sign, as they do in iron.", "r²SCAN puts the magnetic metals Cr, Fe and Co too low in energy beside many of their compounds, so one that has been made can seem unstable, most of all where that element is among its competing phases. r²SCAN puts grey tin, the reference for Sn, about 0.1 eV per atom too far below white tin, the metal (against the real difference in Mehl et al., arXiv:2010.07168). So a metal's formation energy can be about 0.1 eV too high for each Sn atom, as our fit to measured intermetallics also finds, with a wide scatter. That changes its energy above the hull only where elemental Sn is a competing phase.", "In our tests r²SCAN made most magnetic metals' net moments too large, a few by over half. A weak moment can be several times too large, and even a large one may not be real."], "caution": "Some of these results are doubtful; see the notes after them.", "values": {"magnetic_order": "ferromagnetic", "kind_of_order_is_decided_in_this_method": false, "net_moment_μB_per_formula_unit": 1.11, "magnetisation_T": 0.19, "site_moments_μB": {"Co1": 0.33, "Co2": 0.9}, "spin_polarisation_at_fermi_level_percent": -1, "with_spin_orbit": {"sizes_of_spin_moments_μB": {"Co": {"from": 0.32, "to": 0.89}}, "net_spin_moment_μB_per_formula_unit": 1.09}, "without_it_on_the_same_k_points": {"sizes_of_spin_moments_μB": {"Co": {"from": 0.32, "to": 0.9}}, "net_spin_moment_μB_per_formula_unit": 1.1}, "list_of_orders": [{"order": "spins opposed in none of the Co1–Co1 pairs at 2.49 Å, none of the Co2–Co2 pairs at 3.12 Å, all of the Co1–Co1 pairs at 4.14 Å and none of the Co2–Co2 pairs at 5.47 Å", "energy_meV_per_magnetic_atom": -2.5}, {"order": "parallel spins", "energy_meV_per_magnetic_atom": 0}, {"order": "spins opposed in none of the Co1–Co1 pairs at 2.49 Å, all of the Co2–Co2 pairs at 3.12 Å, all of the Co1–Co1 pairs at 4.14 Å and none of the Co2–Co2 pairs at 5.47 Å (0.4 to 1.1 μB on Co)", "energy_meV_per_magnetic_atom": 9.2}, {"order": "spins opposed in all of the Co1–Co1 pairs at 2.49 Å, none of the Co2–Co2 pairs at 3.12 Å, all of the Co1–Co1 pairs at 4.14 Å and all of the Co2–Co2 pairs at 5.47 Å (0.5 to 0.9 μB on Co)", "energy_meV_per_magnetic_atom": 61}]}, "structure": {"cell": {"a": 4.987, "b": 4.136, "c": 6.741}, "sites": [["Co", "2a", 0, 0, 0], ["Co", "2e", 0.25, 0, 0.3611], ["Cu", "2d", 0, 0.5, 0.5], ["Sn", "2f", 0.25, 0.5, 0.1329], ["Ge", "2e", 0.25, 0, 0.7023]], "relaxed_in": "r²SCAN", "starting_structure": "a calculated one, made by putting other elements into a structure from the Materials Project or the Crystallography Open Database and relaxing it with the learned potential PET-OMat"}, "ground_state": {"method": "r²SCAN", "program": "dft", "energy_above_hull_meV_per_atom": 47}, "notes_on_the_results": {"notes": ["By their coarse meshes of k-points, the list's energies can be several meV off.", "The polarisation is averaged over about 0.1 eV, and is negative since it favours the minority spin.", "The magnetic order is undecided, since the lowest states are too close to rank with confidence. One of them has opposed spins and no net moment, and the values are for another.", "No state is clearly lower than this one, of those found from 16 collinear starts. The list's distances and energies, per magnetic atom, are from rougher runs with fewer k-points, on the structure relaxed from parallel spins. With the two compared states relaxed and with the full k-points, the best other state (spins opposed in none of the Co1–Co1 pairs at 2.49 Å, all of Co2–Co2 at 3.12 Å, all of Co1–Co1 at 4.14 Å and none of Co2–Co2 at 5.47 Å) lies 0.5 meV per magnetic atom lower. That is so slight that parallel spins are shown by convention. The list leaves out further states, from +38 up. The atoms that count as magnetic here are half of the Co."]}}